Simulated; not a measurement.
{"formula": "Be2GeSiAs4", "space_group": "I-4", "property": "surface energy and band edges", "of": {"face": "(1 0 1)", "terminations": ["half a plane of Be, with As at 0.50 Å and Ge at 1.20 Å beneath it as cut", "half a plane of Be, with As at 0.64 Å beneath it as cut"]}, "method": {"name": "r²SCAN on a slab", "program": "dft"}, "notes": ["The cut leaves half of one plane on each side, and a face that ends in a whole plane can have very different values.", "The cut breaks 9.3 Be–As (2.25 to 2.26 Å) and 3.1 Ge–As (2.43 Å) bonds per nm², for the two new faces together.", "The slab's two sides differ, so its energy and stress are their means, and any pair of numbers is in the order of the terminations.", "The slab is bare and stoichiometric. A learned potential (PET-OMat) chose its cut."], "caution": "Some of these results are doubtful; see the notes after them.", "structure": {"cell": {"a": 5.367, "c": 10.745}, "sites": [["Be", "2a", 0, 0, 0], ["Be", "2c", 0, 0.5, 0.25], ["Ge", "2b", 0, 0, 0.5], ["Si", "2d", 0, 0.5, 0.75], ["As", "8g", 0.2274, 0.2441, 0.1273]], "relaxed_in": "r²SCAN", "starting_structure": "a calculated one from the Open Quantum Materials Database", "slab": {"atoms": 80, "thickness_A": 24.0, "surface_cell": {"a": 6.58, "b": 10.04, "gamma": 102.6}}}, "values": {"mean_surface_energy_J_per_m2": null, "ionisation_energy_eV": null, "electron_affinity_eV": null}, "ground_state": {"method": "r²SCAN", "program": "dft", "energy_above_hull_meV_per_atom": 0, "magnetic_order": "none"}, "notes_on_the_results": {"notes": ["As cut, the slab has an electric field inside, from a polar cut or from charge that passes between its sides, and it wasn't relaxed. Another termination of this face needn't have one. Such a field tilts a slab's levels, and makes its energy depend on its thickness. So its figures are unreliable, and none is given as a value.", "The remaining notes are on the crystal's structure and ground state.", "At its size, the gap in r²SCAN is typically 20 to 40% too narrow, by our tests, and can be under half the real one."], "on_the_method": {"known_error": "None applies, since it gives no value."}}, "run_times": {"this_property": ["The learned potential PET-OMat, first guess at the structure, which DFT may not use (8 atoms): 8 s on 4 vCPUs (AMD EPYC).", "The learned potential PET-OMat, screening and relaxations of candidate slabs, 4 runs (at most 128 atoms): from 43 s (1 face) to 5.0 min (14 faces) on 16 vCPUs, summing to 8.1 min.", "r²SCAN single point, 23 runs: from 17 s (16 atoms, 126 k-points) to 6.2 min (80 atoms, 54 k-points, cell with vacuum) on 16 vCPUs (AMD EPYC), summing to 30 min.", "r²SCAN single point, 5 runs: from 19 s (8 atoms, 225 k-points) to 48 s (16 atoms, 112 k-points) on 4 vCPUs (AMD EPYC), summing to 2.5 min.", "r²SCAN relaxation in a fixed cell, 4 runs (cell with vacuum): from 30 s (24 atoms, 16 k-points, 6 steps) to 2.0 min (64 atoms, 15 k-points, 5 steps) on 16 vCPUs (AMD EPYC), summing to 4.6 min.", "r²SCAN single point with band energies, 2 runs (cell with vacuum): 60 s (40 atoms, 25 k-points, bands at 20 k-points) and 2.9 min (64 atoms, 18 k-points, bands at 22 k-points) on 16 vCPUs (AMD EPYC).", "r²SCAN single point with band energies, 2 runs (8 atoms, bands at 1 k-point): 9 s (5×5×5 k-mesh) and 10 s (128 k-points) on 4 vCPUs (AMD EPYC).", "HSE06 single point with band energies (8 atoms, 5×5×5 k-mesh, bands at 2 k-points): 33 s on 16 vCPUs (AMD EPYC).", "HSE06 single point, 2 runs (cell with vacuum): 6.6 min (24 atoms, 9 k-points) and 21 min (48 atoms, 6 k-points) on 16 vCPUs (AMD EPYC).", "Together these used 20 vCPU-hours.", "These runs were for 6 cuts of its faces together."]}}